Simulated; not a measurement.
{"formula": "C30H10Eu4O26", "space_group": "P-1", "property": "band gap", "method": {"name": "HSE06, without phonons or spin–orbit coupling", "program": "dft", "known_error": "We have no test on trivalent europium, whose empty 4f level may set the gap, and in our tests on three chalcogenides of divalent europium, whose gaps start from 4f levels, HSE06 was 1 to 1.5 eV narrower than the measured gap."}, "notes": ["HSE06 with spin–orbit coupling isn't set up here for magnets.", "Spin–orbit coupling, which is left out, splits a partly filled f shell, and may change this gap markedly.", "Coordinates of k are in the reciprocal axes of the conventional cell.", "The remaining notes are on the crystal's structure and ground state.", "r²SCAN puts Eu's filled 4f levels too high, which narrows the gap of a compound of divalent Eu or closes it, and its volume can be 5% too small. It also binds trivalent Eu too weakly, by about 0.6 eV for each Eu atom beyond its usual error, in our test against measurement.", "r²SCAN+rVV10 can choose the wrong magnetic order, or give one to a crystal that really has none."], "caution": "The crystal's structure or ground state is in some doubt; see the notes after the results.", "values": {"band_gap_eV": 2.18, "gap_type": "direct", "valence_top_at": "Γ", "conduction_bottom_at": "Γ", "least_direct_gap_eV": 2.18, "band_gap_with_spin_orbit_eV": null}, "structure": {"cell": {"a": 7.444, "b": 10.309, "c": 11.467, "alpha": 111.25, "beta": 92.76, "gamma": 111}, "sites": [["Eu", "2i", 0.1986, 0.4144, 0.4403], ["Eu", "2i", 0.2442, 0.1008, 0.1352], ["H", "2i", 0.0891, 0.9335, 0.7458], ["H", "2i", 0.1647, 0.8358, 0.7943], ["H", "2i", 0.1632, 0.3337, 0.7542], ["H", "2i", 0.1713, 0.9927, 0.4473], ["H", "2i", 0.3412, 0.7008, 0.2038], ["C", "2i", 0.0704, 0.1932, 0.9108], ["C", "2i", 0.1434, 0.7597, 0.4973], ["C", "2i", 0.1743, 0.3599, 0.9488], ["C", "2i", 0.2095, 0.4139, 0.8535], ["C", "2i", 0.1998, 0.4267, 0.1903], ["C", "2i", 0.2248, 0.4652, 0.0767], ["C", "2i", 0.2995, 0.5688, 0.8818], ["C", "2i", 0.3077, 0.6198, 0.1052], ["C", "2i", 0.3159, 0.9956, 0.4697], ["C", "2i", 0.3277, 0.6179, 0.7734], ["C", "2i", 0.3307, 0.8757, 0.4927], ["C", "2i", 0.3511, 0.6732, 0.01], ["C", "2i", 0.4358, 0.24, 0.4574], ["C", "2i", 0.4526, 0.8436, 0.0592], ["C", "2i", 0.4816, 0.1196, 0.4774], ["O", "2i", -0.015, 0.8968, 0.2039], ["O", "2i", 0.0097, 0.2168, 0.5106], ["O", "2i", 0.0301, 0.1441, -0.0005], ["O", "2i", 0.0479, 0.8358, 0.7523], ["O", "2i", 0.093, 0.4703, 0.2614], ["O", "2i", 0.1413, 0.6467, 0.5197], ["O", "2i", 0.2751, 0.5167, 0.6625], ["O", "2i", 0.2998, 0.1974, 0.364], ["O", "2i", 0.3038, 0.3633, 0.2196], ["O", "2i", 0.3739, 0.096, 0.9543], ["O", "2i", 0.363, 0.9167, 0.1242], ["O", "2i", 0.4035, 0.7598, 0.8], ["O", "2i", 0.4904, 0.6238, 0.4626]], "relaxed_in": "r²SCAN+rVV10", "starting_structure": "a measured one from the Crystallography Open Database"}, "ground_state": {"method": "r²SCAN+rVV10", "program": "dft", "energy_above_hull_meV_per_atom": 142, "band_gap_eV": 0.21, "magnetic_order": "ferromagnetic", "kind_of_order_is_decided_in_this_method": false}, "notes_on_the_results": {"notes": ["Both edges belong to the majority spin.", "The conduction bands are as low at the zone-boundary point k = (0, 0, 0.5), to within 0.01 eV.", "The remaining notes are on the crystal's structure and ground state.", "Its Eu has a moment of about 6 μB, which marks it as trivalent, or nearly so. The real trivalent ion has no moment in its ground state, since its orbital moment, which is left out here, cancels its spin. r²SCAN+rVV10 also puts its one empty majority-spin 4f level at or just above the Fermi level, which closes any real gap or makes it far too narrow.", "The magnetic order is undecided, since the lowest states are too close to rank with confidence.", "The gap depends on the order: in r²SCAN+rVV10 and on the same k-points, another state, with opposed spins and no net moment, has a gap that is 0.05 eV wider."]}, "run_times": {"this_property": ["HSE06 single point with band energies (70 atoms, 12 k-points, bands at 6 k-points, spin-polarised): 2.1 min on 32 vCPUs (AMD EPYC)."]}}